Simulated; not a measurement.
{"formula": "Pa3Rh3Sb4", "space_group": "I-43d", "property": "point defect", "of": {"defect": "Sb vacancy"}, "method": {"name": "DD-RSH-CAM supercell at one k-point, with the atoms held where r²SCAN left them after a search in PBEsol, and corrected for its size", "program": "VASP 6.6.1, with our DFT code for the band gap and the permittivities, and pydefect 0.10.1 for the correction"}, "notes": ["Each charge's spin was chosen at a k-point that splits degenerate levels, and in PBEsol unless another came close there, so a higher one may be the true one.", "The remaining notes are on the crystal's structure and ground state.", "Few compounds of Pa have been made, so a missing competing phase is likelier than usual."], "caution": "Some of these results are doubtful; see the notes after them.", "structure": {"cell": {"a": 9.608}, "sites": [["Pa", "12a", 0.375, 0, 0.25], ["Rh", "12b", 0.875, 0, 0.25], ["Sb", "16c", 0.0854, 0.0854, 0.0854]], "relaxed_in": "r²SCAN", "starting_structure": "a calculated one from the Alexandria database"}, "values": {"host_band_gap_eV": 0.73, "stable_charges": null, "transition_levels": [{"charges": "+2/-1", "above_valence_band_eV": null, "below_conduction_band_eV": null}]}, "ground_state": {"method": "r²SCAN", "program": "our DFT code", "energy_above_hull_meV_per_atom": 0, "magnetic_order": "none"}, "notes_on_the_results": {"notes": ["Charges from +3 to −1 were calculated, in a supercell of 60 atoms whose images lie 9.6 Å apart. There, at one mean-value k-point, away from Γ, VASP relaxed 16 defect structures with PBEsol, and then, with r²SCAN, the best at each charge that the defect held. A relaxation stops, often at its first step in the second functional, once it is predicted to gain under 4 meV more in the first or 8 meV in the second, and that gain is counted. One that runs out of steps may have up to 50 meV left. The size correction (after Kumagai and Oba) uses a static permittivity of 54.", "VASP then ran DD-RSH-CAM on four of the defect's structures and on the perfect cell, with the atoms held. Those are the states that were stable in r²SCAN or might become so, and the hybrid hasn't tested any other charge. The valence-band top is the perfect cell's highest level, moved by r²SCAN's step from its k-point to the true top, and the gap of 0.7 eV is DD-RSH-CAM's by our DFT code. These values leave out spin–orbit coupling, which narrows the ground state's gap by 0.08 eV. DD-RSH-CAM's share of exact exchange falls from 100% at short range to 3% at long range, which is the inverse of the crystal's electronic permittivity, and is half way between at 0.3 Å. Where a band edge is made of d levels whose shell isn't full, DD-RSH-CAM's gap can be far too wide: by 1 to 3 eV in the monoxides from MnO to NiO (Liu et al., 2020, J. Phys.: Condens. Matter 32, 015502). In our tests it is 0.7 eV too wide in TiO₂, whose shell is empty, and in LiCoO₂, whose cobalt has no moment, it is 6.5 eV where HSE06 gives 4.2. Where a band edge is made of f levels, DD-RSH-CAM's gap can be far too wide. In our tests of CeO₂ and ThO₂, whose f shells are empty, it is 5.0 and 7.3 eV, where HSE06 gives 3.6 and 6.1.", "A carrier is widely spread in the hybrid. In so small a cell its exchange with itself and the size correction then make its level too deep, so that isn't settled.", "A charge of +3 isn't counted, since its last carriers are probably the band's own, which only so small a cell holds near the defect.", "As the Fermi level rises through the gap, the defect's charge seems to go from +3 to +2, then −1. (+3/+2) isn't settled, and came out 0.10 eV above the valence-band top and 0.63 eV below the conduction-band bottom. (+2/−1) isn't settled: at a charge of 0, a further hole may well be held like the one before it, but this method can't show by how much. Whatever that state's energy, the charges +1 and −1 cross 0.19 eV above the valence-band top and 0.54 eV below the conduction-band bottom, so the acceptor level is at least that deep. The charge of +2 may not be stable at all, since the state at a charge of 0 may lie lower.", "Counting from the valence-band top, the study from r²SCAN's energies, in HSE06's gap of 0.9 eV, has (+2/+1) at 0.38 eV; (+1/−1) unsettled at 0.64 eV. That puts (+2/+1) 0.53 eV below HSE06's conduction-band bottom. Not all of that study's levels are settled.", "At a charge of +2, with one unpaired electron and 67% of the atoms' spin on seven Pa, its 3 nearest Rh (at first 2.69 Å away) move about 0.15 Å outwards. At a charge of −1, with two unpaired electrons and 90% of the atoms' spin on two Pa, its 3 nearest Rh (at first 2.69 Å away) move about 0.05 Å outwards. At a charge of +3, its 3 nearest Rh (at first 2.69 Å away) move about 0.2 Å outwards.", "At a charge of −1, DD-RSH-CAM leaves a force of 0.8 eV/Å, net of any in the perfect cell, on an atom, so that state might gain up to some tenths of an eV by relaxing. At a charge of +3 a carrier has a wide orbital, which in so small a cell gains up to 0.06 eV too much by exchange with itself, so it may be bound that much less.", "Much of the conduction-band bottom lies on Pa, whose 5f levels r²SCAN misplaces, so the defect's levels are less sure than usual. This method has missed carriers that trap themselves on low-spin Co in its oxides, so it may miss one on Rh here, and a level near a band edge may in truth be deeper. That near the valence-band top, and at so high a charge, (+3/+2) may not lie in the gap at all, given the error of the correction for the cell's size.", "In r²SCAN another spin lay about as low at a charge of +1. The hybrid wasn't run with that spin, so such a charge may be more stable than it seems here.", "The remaining notes are on the crystal's structure and ground state.", "The ground state's band edges weren't searched for again with spin–orbit coupling, so its gap with that may be too wide.", "In r²SCAN, a gap as narrow as this crystal's is often half the real one, or less."], "on_the_method": {"known_error": "This sort of defect wasn't checked systematically, but donors' levels deeper than 0.1 eV were 0.4 eV from measured ones on average, and anion vacancies' 0.2 eV."}}, "run_times": {"this_property": ["Our DFT code, r²SCAN DFPT permittivity and Born charges with their ground state (20 atoms, 5×5×5 k-mesh, 8×8×8 k-mesh for the field's response in a reduced basis): 11 min on 16 vCPUs (Intel Xeon).", "Our DFT code, RPA@r²SCAN dielectric matrix at one q-point with its ground state (20 atoms, 1 k-point, 1,850 empty bands, 150 eV screening cutoff): 93 s on 16 vCPUs (Intel Xeon).", "Our DFT code, DD-RSH-CAM single point (20 atoms, 32 k-points): 3.3 min on 16 vCPUs (Intel Xeon).", "Our DFT code, DD-RSH-CAM's screened stand-in single point with band energies (20 atoms, 32 k-points, bands at 3 k-points): 2.9 min on 16 vCPUs (AMD EPYC).", "Our DFT code, r²SCAN single point (20 atoms, 3×3×3 k-mesh): 23 s on 4 vCPUs (Intel Xeon).", "Our DFT code, HSE06 single point with band energies (20 atoms, 32 k-points, bands at 3 k-points): 2.8 min on 16 vCPUs (AMD EPYC).", "Our DFT code, r²SCAN single point with band energies (20 atoms, 4×4×4 k-mesh, bands at 4 k-points): 54 s on 4 vCPUs (Intel Xeon).", "Our DFT code, r²SCAN DFPT Γ-point phonons, permittivity and Born charges with their ground state (20 atoms, 5×5×5 k-mesh, 8×8×8 k-mesh for the field's response in a reduced basis): 22 min on 32 vCPUs (Intel Xeon).", "pydefect, finite-size charge corrections, 22 runs: 2 to 3 s each on 4 vCPUs, summing to 48 s.", "Its runs, timed or not, include those on the perfect crystal, and the semilocal search for the defect's structures."]}}